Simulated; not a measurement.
{"formula": "LiAuS", "space_group": "Fddd", "property": "band gap", "method": {"name": "HSE06, without phonons or spin–orbit coupling, but for the values that name the coupling", "program": "dft", "known_error": "In our tests on 150 semiconductors to which it gave 1 to 4 eV, HSE06 missed the measured gap by 0.3 eV on average, and was up to about 1 eV too narrow in ionic ones."}, "notes": ["The change that spin–orbit coupling makes to the gap is from HSE06 made self-consistent with it.", "In our tests on 16 gaps under 4 eV, HSE06 with the coupling was 0.2 eV narrower than measured on average, and it can be 1 eV narrower in an ionic crystal."], "caution": "The crystal's structure or ground state is in some doubt; see the notes after the results.", "values": {"band_gap_eV": 2.22, "gap_type": "direct", "valence_top_at": "Γ", "conduction_bottom_at": "Γ", "least_direct_gap_eV": 2.22, "band_gap_with_spin_orbit_eV": 1.9, "least_direct_gap_with_spin_orbit_eV": 1.9}, "structure": {"origin_choice": 2, "cell": {"a": 9.052, "b": 8.986, "c": 11.246}, "sites": [["Li", "16g", 0.125, 0.125, 0.4767], ["Au", "16c", 0, 0, 0], ["S", "16f", 0.125, 0.4123, 0.125]], "relaxed_in": "r²SCAN", "starting_structure": "a measured one from the Crystallography Open Database"}, "ground_state": {"method": "r²SCAN", "program": "dft", "energy_above_hull_meV_per_atom": 0, "band_gap_eV": 1.79, "band_gap_with_spin_orbit_eV": 1.47, "magnetic_order": "none"}, "notes_on_the_results": {"notes": ["The remaining notes are on the crystal's structure and ground state.", "Learned potentials relaxed some other structures of this formula and put them higher, and DFT didn't calculate them, so one may still be lower."]}, "run_times": {"this_property": ["HSE06 single point, 2 runs (12 atoms): 9 s (16 k-points) and 19 s (4×4×4 k-mesh) on 16 vCPUs (AMD EPYC).", "HSE06+SOC single point (12 atoms, 16 k-points): 34 s on 16 vCPUs (AMD EPYC).", "Together these used 17 vCPU-minutes."]}}